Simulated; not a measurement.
{"fragment": "WBr", "formula": "WBr", "face": "W(110)", "about": "Part of a network of reactions for the thermal atomic layer deposition of W on itself. The slab was cut from the crystal at rev-vdW-DF2's lattice (a = 3.172 Å), and is 6.7 Å thick, with its lowest 50% of atoms held. In rev-vdW-DF2's tests of this slab with Cl, CO and an adatom, a finer k-mesh than the energies' moved an energy of adsorption by up to 0.04 eV (2.1%), a wider cell (where the site was the same) by 0.010 eV (0.5%), and more held layers by 0.02 eV (0.8%), where the percentages are of those energies' mean size.", "method": "Plane-wave PAW DFT. rev-vdW-DF2 made the structures and vibrations, from starts that learned potentials proposed, and r²SCAN+rVV10, optB88-vdW and RPBE are single points on those structures. optB88-vdW is close kin to rev-vdW-DF2, so their agreement shows little, and RPBE has no dispersion, so it binds large fragments too weakly. A star marks what is adsorbed. Each fragment is alone in its cell on a clean face, where a film that grows is crowded and rough. Energies are electronic, with no zero-point energy unless they say so. The slab is W64, with its lowest 32 atoms held, in a cell of 1.14 nm² by 25 Å, with a dipole correction. Its k-mesh is 3×3 for structures and 3×3 for energies, which are extrapolated from a Gaussian smearing of 0.2 eV. Each energy had a search for lower electronic states. rev-vdW-DF2's also tested for a magnet, and the other methods have spin only where it found one. Free molecules and solids were relaxed in rev-vdW-DF2 too, in cells and meshes of their own, and each method has one cutoff for them and the slab. Atoms count as bonded within 1.22 times the sum of their covalent radii plus 0.1 Å, and hollows of different stacking aren't told apart. Wavenumbers are with the slab held still, so by the reduced mass the stretch of a bond to one of its atoms is too low, by up to about half where that atom is much the lighter.", "search": "The learned potential PET-MAD relaxed 40 starts, which were made by docking it at random sites. It then tried 16 changes to the lowest. Another learned potential relaxed 48 more starts. DFT relaxed 5 of the proposed structures.", "known_errors": ["Against 9 binding energies of H, O and small molecules on Ru, Rh and Ir, derived from measurements, the mean absolute error was 0.33 eV (29% of the mean size) in rev-vdW-DF2, 0.49 (43%) in r²SCAN+rVV10, 0.33 (29%) in optB88-vdW and 0.29 (25%) in RPBE. In rev-vdW-DF2, all of them were too strong. RPBE's error is mostly that of NH₃ and two alkanes, which it binds too weakly or not at all. In rev-vdW-DF2, 7 differences between them of over 0.2 eV (0.61 on average) were 25% off, and 100% had the right sign. So rev-vdW-DF2 missed our pass mark (0.2 eV and 25%, with differences under 50% off and 85% right in sign). Trends between faces are barely tested. No measured case had a halogen, a precursor or a large ligand, or was on Mo or a compound.", "In all 26 whole reactions that were checked against tabulated enthalpies (of metal halides, carbonyls and RuO₄), all four methods put the way from the gaseous precursor to the film too far uphill, by a mean 1.6 to 1.9 eV a molecule (47% to 57% of the mean size). Their spread doesn't show this error, and how it's shared among the steps is unknown.", "A random 75 early fragments were searched again, about three times as hard and from another seed. In rev-vdW-DF2 that found a state over 0.1 eV lower (3% of a mean formation energy) in 6 of them, by at most 0.8 eV. The larger ones among them had had about 50 to 65 starts on PET-MAD, where later ones have 112."], "first_starts_that_became_something_else_on_PET-MAD": {"W* + Br*": 11}, "formation_energy_eV": {"reaction": "W(solid) + HBr(g) → WBr* + 0.5 H2(g)", "rev-vdW-DF2": -0.73, "r²SCAN+rVV10": -0.87, "optB88-vdW": -0.87, "RPBE": -0.65, "range": "0.22 eV, 28% of their mean size (0.14 eV without RPBE)", "signs": "agree"}, "in_rev-vdW-DF2": {"bonded": "W to 4 W", "bonds_to_the_slab_Å": {"W1–W(s)": [2.51, 2.51, 2.8, 2.8]}, "own_bonds_Å": {"W1–Br2": 2.44}, "bader_charge_e": -0.2, "bader_charges_e": {"W1": 0.3, "Br2": -0.49}, "work_function_eV": {"clean": 5.02, "with_it": 5.42}, "d_band_centre_of_the_bonded_atoms_when_clean_eV": 0.0, "largest_move_of_a_slab_atom_Å": 0.13, "wavenumbers_cm-1": "17 23 74 130 136 264", "poses_and_their_eV_above_it_on_the_structures_mesh": [["W to 4 W", 0.0], ["W to 4 W; Br to 1 W", 0.12]], "structure_Å": "W1 0.00 0.00 1.87; Br2 0.00 0.00 4.30; W(s) -0.96 -1.35 -0.01; W(s) -1.78 1.26 0.11; W(s) 1.78 -1.26 0.11; W(s) 0.96 1.36 -0.01"}, "doubts": ["Some of these results are doubtful; see the notes after them."], "notes_on_the_results": {"doubts": ["In DFT 1 of its 5 starts didn't stay whole, and the lowest of those became W* + Br*, so this minimum may be a high and short-lived one, whose energy is no guide to how strongly the face binds it."]}, "run_times": ["a search for a fragment's poses with the learned potential PET-MAD (66 atoms): 63 s on 16 vCPUs (AMD EPYC).", "relaxations with a learned potential, and not DFT (66 atoms): 8 s on one shared H100.", "rev-vdW-DF2 relaxation of a slab, 6 runs (64 to 66 atoms): 78 to 643 s each on 16 vCPUs (AMD EPYC, Intel Xeon).", "rev-vdW-DF2 single point on a slab, with a search for lower electronic states, 3 runs (64 to 66 atoms): 122 to 322 s each on 16 vCPUs (AMD EPYC, Intel Xeon).", "r²SCAN+rVV10 single point on a slab, with a search for lower electronic states, 2 runs (64 to 66 atoms): 151 to 159 s each on 16 vCPUs (AMD EPYC).", "optB88-vdW single point on a slab, with a search for lower electronic states, 2 runs (64 to 66 atoms): 37 to 45 s each on 16 vCPUs (AMD EPYC).", "RPBE single point on a slab, with a search for lower electronic states, 2 runs (64 to 66 atoms): 29 to 39 s each on 16 vCPUs (AMD EPYC).", "rev-vdW-DF2 force constants of an adsorbate by finite differences in the DFT code (66 atoms): 435 s on 16 vCPUs (AMD EPYC)."]}